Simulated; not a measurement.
{"fragment": "N2H4", "formula": "H4N2", "covered_by": "acac*, 5 in the cell, or 3.1 a nm²", "abbreviations": {"acac": "acetylacetonate, C5H7O2"}, "face": "Ir(111)", "about": "Part of a network of reactions for the thermal atomic layer deposition of Ir on itself. The slab was cut from the crystal at rev-vdW-DF2's lattice (a = 3.859 Å), and is 11.1 Å thick, with its lowest 67% of atoms held. In rev-vdW-DF2's tests of this slab with Cl, CO and an adatom, a finer k-mesh than the energies' moved an energy of adsorption by up to 0.02 eV (1.0%), a wider cell (where the site was the same) by 0.05 eV (2.3%), and more held layers by 0.06 eV (2.9%), where the percentages are of those energies' mean size.", "method": "Plane-wave PAW DFT in our DFT code. rev-vdW-DF2 made the structures and vibrations, from starts that learned potentials proposed, and r²SCAN+rVV10, optB88-vdW and RPBE are single points on those structures. optB88-vdW is close kin to rev-vdW-DF2, so their agreement shows little. RPBE has no dispersion, so it binds large fragments too weakly, to the slab and to each other. A star marks what is adsorbed. Energies are electronic, with no zero-point energy unless they say so. PET-MAD ran with D3 dispersion. The slab is Ir150, with its lowest 100 atoms held, in a cell of 1.61 nm² by 30 Å, with a dipole correction. Its k-mesh is 2×2 shifted for structures and 3×3 shifted for energies, which are extrapolated from a Gaussian smearing of 0.2 eV. Each energy had a search for lower electronic states. rev-vdW-DF2's also tested for a magnet, and the other methods have spin only where it found one. In a bond or a structure the slab's atoms are marked (s) and the layer's (l), and z is from the slab's highest atom under the layer alone. Atoms count as bonded within 1.22 times the sum of their covalent radii plus 0.1 Å, and hollows of different stacking aren't told apart. Wavenumbers are with the slab held still, so by the reduced mass the stretch of a bond to one of its atoms is too low, by up to about half where that atom is much the lighter. The layer is held still too, so the stretch of a heavy atom's bond to one of its light atoms can be several times too low. The layer's copies are spectators, and whatever the equation names is added to them. Every structure has that same count, which stay whole on the slab but are arranged anew, and its energy is taken against the layer alone, as its own search arranged it, which needn't be the lowest way. What is added can squeeze the spectators into the rest of a small cell, which can cost more than on a wide face at this coverage. Only a metal atom that is added, bare or in a complex, may bond to spectators, and not if one of its ligands is their like. Any other bond to one counts as another species, and so as another step. Whether such a layer would form, or last at a process's temperature, isn't tested here.", "the_layer_alone_in_rev-vdW-DF2": {"copies_by_their_bonds": {"C to 1 Ir; O to 1 Ir (×2)": 3, "C to 1 Ir (×2); O to 1 Ir (×2)": 2}}, "known_errors": ["Against 9 binding energies of H, O and small molecules on Ru, Rh and Ir, derived from measurements, the mean absolute error was 0.33 eV (29% of the mean size) in rev-vdW-DF2, 0.49 (43%) in r²SCAN+rVV10, 0.33 (29%) in optB88-vdW and 0.29 (25%) in RPBE. In rev-vdW-DF2, all of them were too strong. RPBE's error is mostly that of NH₃ and two alkanes, which it binds too weakly or not at all. In rev-vdW-DF2, 7 differences between them of over 0.2 eV (0.61 on average) were 25% off, and 100% had the right sign. So rev-vdW-DF2 missed our pass mark (0.2 eV and 25%, with differences under 50% off and 85% right in sign). Trends between faces are barely tested. No measured case had a halogen, a precursor or a large ligand, or was on Mo or a compound.", "That check is of clean faces. Among spectators only two values were checked, water's binding among O on Ru and CO's barrier to burning among O on Rh (with 0.44 of a layer, against the measured 0.5), and the mean absolute error was 0.18 eV (20% of the mean size) in rev-vdW-DF2, 0.33 (37%) in r²SCAN+rVV10, 0.18 (21%) in optB88-vdW and 0.27 (30%) in RPBE. These are too few for a pass.", "A lower arrangement may exist. A fragment that is no step's reactant has seldom had such a start.", "Of 161 random states and tops on covered faces, a search twice as long from another seed found one lower by over 0.1 eV for 29 (18%), by 1.12 eV at most, and only a higher one for 25. It found one for 1 of the 2 that had none.", "In 14 random cases with no spin in the narrower cells, VASP's r²SCAN+rVV10 gave the saddles' heights over their two ends within 0.008 eV of this program's on average (1.0% of their mean size), and 0.04 eV at worst."], "search": "The learned potential PET-MAD relaxed 73 starts, and then 32 changes to the lowest. Some were set aside, as two spectators came within bonding distance (2 starts); it bonded to a spectator (1 start). Another learned potential relaxed the lowest again. DFT relaxed 4 of the proposed structures.", "reaction": "N2H4(g) → N2H4*", "its_energy_eV": {"covered": {"rev-vdW-DF2": -1.6, "r²SCAN+rVV10": -1.86, "optB88-vdW": -1.46, "RPBE": 0.04, "range": "1.90 eV, 153% of their mean size (0.40 eV without RPBE)", "signs": "differ, but only by RPBE's"}, "clean": {"rev-vdW-DF2": -1.73, "r²SCAN+rVV10": -1.99, "optB88-vdW": -1.65, "RPBE": -0.74}}, "rise_from_the_clean_face_eV": {"rev-vdW-DF2": 0.12, "r²SCAN+rVV10": 0.13, "optB88-vdW": 0.19, "RPBE": 0.78, "range": "0.66 eV, 216% of their mean size (0.07 eV without RPBE)", "signs": "agree"}, "in_rev-vdW-DF2": {"bonded": "N to 1 Ir (×2)", "bonded_on_the_clean_face": "N to 1 Ir (×2)", "bonds_to_the_slab_Å": {"N1–Ir(s)": [2.14], "N4–Ir(s)": [2.1]}, "own_bonds_Å": {"N1–H2": 1.03, "N1–H3": 1.05, "N1–N4": 1.47, "N4–H5": 1.04, "N4–H6": 1.03}, "bader_charge_e": 0.39, "bader_charges_e": {"N1": -0.71, "H2": 0.42, "H3": 0.48, "N4": -0.67, "H5": 0.45, "H6": 0.41}, "work_function_eV": {"the_layer_alone": 3.24, "with_it": 3.34}, "wavenumbers_cm-1": "212 248 306 412 519 716 786 868 1143 1196 1273 1403 1500 1533 2842 3194 3235 3365", "to_the_nearest_spectators_Å": ["H3–O(l) 1.62", "H2–H(l) 1.68", "H6–H(l) 1.91"], "structure_Å": "N1 0.00 0.00 1.92; H2 0.77 0.62 2.23; H3 -0.80 -0.04 2.60; N4 0.61 -1.34 1.90; H5 1.56 -1.26 2.31; H6 0.01 -1.97 2.44; Ir(s) -0.57 0.50 -0.08; Ir(s) 0.76 -1.85 -0.13; O(l) -2.01 -0.73 3.43; H(l) 0.58 2.26 2.53; H(l) 0.04 -3.69 3.29"}, "notes": ["Some of the clean face's values are from a cell of another width."], "run_times": ["a search for a fragment's layers with the learned potential PET-MAD (276 atoms): 7,503 s on 16 vCPUs (AMD EPYC).", "anneals by molecular dynamics, and relaxations with a learned potential, and not DFT (220 atoms): 168 s on one shared H100.", "relaxations with a learned potential, and not DFT, 2 runs (220 to 226 atoms): 4 to 5 s each on one shared H100.", "rev-vdW-DF2 relaxation of a slab in our DFT code, 9 runs (220 to 226 atoms): 433 to 2,033 s each on 16 vCPUs (AMD EPYC, Intel Xeon).", "a run of our DFT code that needed more memory (220 atoms): 724 s on 32 vCPUs (AMD EPYC).", "rev-vdW-DF2 single point on a slab in our DFT code, with a search for lower electronic states (220 atoms): 925 s on 60 vCPUs (Intel Xeon).", "a search for a fragment's poses with the learned potential PET-MAD (156 atoms): 227 s on 16 vCPUs (AMD EPYC).", "a search for a fragment's poses among spectators with the learned potential PET-MAD (226 atoms): 1,538 s on 16 vCPUs (AMD EPYC).", "rev-vdW-DF2 single point on a slab in our DFT code, with a search for lower electronic states, 2 runs (220 to 226 atoms): 1,148 to 3,268 s each on 32 vCPUs (AMD EPYC, Intel Xeon).", "r²SCAN+rVV10 single point on a slab in our DFT code, with a search for lower electronic states, 2 runs (220 to 226 atoms): 532 to 860 s each on 32 vCPUs (AMD EPYC, Intel Xeon).", "optB88-vdW single point on a slab in our DFT code, with a search for lower electronic states, 2 runs (220 to 226 atoms): 162 to 193 s each on 32 vCPUs (AMD EPYC, Intel Xeon).", "RPBE single point on a slab in our DFT code, with a search for lower electronic states, 2 runs (220 to 226 atoms): 128 to 695 s each on 32 vCPUs (AMD EPYC, Intel Xeon).", "rev-vdW-DF2 single point on a slab in our DFT code, with a search for lower electronic states (220 atoms): 176 s on 16 vCPUs (AMD EPYC).", "rev-vdW-DF2 force constants of an adsorbate by finite differences in our DFT code (226 atoms): 1,839 s on 16 vCPUs (AMD EPYC)."]}